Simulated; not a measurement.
{"formula": "NiB12H12", "space_group": "C2/c", "property": "band gap", "method": {"name": "HSE06, without phonons or spin–orbit coupling", "program": "dft", "known_error": "In our tests on 44 magnetic insulators of 3d metals, HSE06 missed the measured gap, mostly an edge of absorption, by 0.7 eV on average, and was usually too wide."}, "notes": ["The least direct gap is taken within one spin.", "HSE06's band edges were sought on its k-mesh, at points where the ground state's bands lie at or near their edges, and where its own levels pointed to a narrower gap. So a place that symmetry doesn't fix is usually taken from those bands, and is only rough.", "HSE06 can open a false gap in a magnetic chalcogenide, pnictide or intermetallic compound of V, Cr, Fe, Co or Ni that is really a metal, or make a real gap far too wide: in one of our tests three times the measured one.", "Excitations within a partly filled d shell can absorb light far below this gap.", "Coordinates of k are in the reciprocal axes of the conventional cell.", "The remaining notes are on the crystal's structure and ground state.", "r²SCAN+rVV10 can choose the wrong magnetic order, or give one to a crystal that really has none."], "caution": "The crystal's structure or ground state is in some doubt; see the notes after the results.", "values": {"band_gap_eV": 3.55, "gap_type": "indirect", "valence_top_at": "near k = (0.17, 0.08, −0.06)", "conduction_bottom_at": "zone-boundary point k = (0.5, 0.5, −0.5)", "least_direct_gap_eV": 3.63, "least_direct_gap_at": "near k = (0.27, 0, 0)"}, "structure": {"cell": {"a": 6.527, "b": 12.419, "c": 11.524, "beta": 98.49}, "sites": [["Ni", "4e", 0, 0.169, 0.25], ["B", "8f", 0.01, 0.3308, 0.6011], ["B", "8f", 0.0677, 0.4495, 0.8247], ["B", "8f", 0.0674, 0.2121, 0.8247], ["B", "8f", 0.1861, 0.2595, 0.7056], ["B", "8f", 0.1858, 0.4021, 0.7053], ["B", "8f", 0.2207, 0.3309, 0.8399], ["H", "8f", 0.0231, 0.3313, 0.4997], ["H", "8f", 0.1207, 0.4702, 0.3763], ["H", "8f", 0.1195, 0.1315, 0.8761], ["H", "8f", 0.1043, 0.1686, 0.103], ["H", "8f", 0.1611, 0.0525, 0.3232], ["H", "8f", 0.1609, 0.2859, 0.3228]], "relaxed_in": "r²SCAN+rVV10", "starting_structure": "a guess, made by putting other elements into another crystal's structure, and relaxing or resizing it with learned potentials"}, "ground_state": {"method": "r²SCAN+rVV10", "program": "dft", "energy_above_hull_meV_per_atom": 0, "band_gap_eV": 1.76, "magnetic_order": "ferromagnetic", "kind_of_order_is_decided_in_this_method": false}, "notes_on_the_results": {"notes": ["Both edges belong to the minority spin.", "The remaining notes are on the crystal's structure and ground state.", "The magnetic order is undecided, since the lowest states are too close to rank with confidence."]}, "run_times": {"this_property": ["HSE06 single point with band energies (50 atoms, 24 k-points, bands at 5 k-points, spin-polarised): 36 s on 16 vCPUs (AMD EPYC)."]}}